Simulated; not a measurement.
{"formula": "Ba3Nb2O2(PO4)4", "space_group": "P-1", "property": "a calculation that gave no result", "of": {"calculation": "band gap's change with temperature"}, "method": {"name": "the non-adiabatic theory of Allen, Heine and Cardona, with r²SCAN's electrons and harmonic phonons from displaced atoms in a supercell", "program": "VASP 6.6.1, and our DFT code for the ground state and the response to a field"}, "notes": ["The remaining notes are on the crystal's structure and ground state.", "In a wide-gap oxide of Ti, V, Nb, Ta, Mo or W, the gap in r²SCAN is typically 0 to 15% below the measured edge of absorption, by our tests."], "structure": {"cell": {"a": 4.943, "b": 8.986, "c": 9.564, "alpha": 87.42, "beta": 79.97, "gamma": 78.92}, "sites": [["Ba", "1a", 0, 0, 0], ["Ba", "2i", 0.5056, 0.7706, 0.4067], ["Nb", "2i", 0.2339, 0.6162, 0.7714], ["P", "2i", 0.2034, 0.6306, 0.1396], ["P", "2i", 0.3188, 0.1232, 0.2793], ["O", "2i", 0.034, 0.7525, 0.2406], ["O", "2i", 0.0462, 0.1871, 0.2169], ["O", "2i", 0.0652, 0.4902, 0.1396], ["O", "2i", 0.249, 0.0676, 0.4304], ["O", "2i", 0.232, 0.5691, 0.5956], ["O", "2i", 0.2558, 0.6919, 0.9878], ["O", "2i", 0.4677, 0.2608, 0.2865], ["O", "2i", 0.4881, 0.5718, 0.1913], ["O", "2i", 0.4935, 0.0011, 0.1797]], "relaxed_in": "r²SCAN", "starting_structure": "a measured one from the Crystallography Open Database"}, "ground_state": {"method": "r²SCAN", "program": "our DFT code", "energy_above_hull_meV_per_atom": 0, "magnetic_order": "none"}, "notes_on_the_results": {"notes": ["In r²SCAN a phonon branch is imaginary or nearly so between the wave vectors that were calculated. Either the crystal is close to a distortion or the interpolation fails, and harmonic averages can't be trusted. A second run, in a wider supercell, could outlast the 20 hours that a run is given here."]}, "run_times": {"this_calculation": ["Our DFT code, r²SCAN single point (27 atoms, 24 k-points): 17 s on 4 vCPUs (AMD EPYC).", "Our DFT code, r²SCAN DFPT permittivity and Born charges with their ground state (27 atoms, 24 k-points, further k-points of its own for the field's response): 26 s on 16 vCPUs (AMD EPYC).", "The learned potential PET-OMAD, relaxation, and quasi-harmonic phonons in supercells (27-atom unit cell): 5.3 min on 16 vCPUs (AMD EPYC)."]}}